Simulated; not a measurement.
{"formula": "Cs2Gd2Bi2S", "space_group": "I4/mmm", "property": "relaxed structure and formation energy", "method": {"name": "r²SCAN+rVV10", "program": "dft"}, "notes": ["A learned potential took the relaxation's first steps, and DFT finished it. No distortion of lower symmetry was looked for, except any that an order of spins or orbitals brings, so the crystal may be unstable against one.", "The values with spin–orbit coupling rest on a further run, with no atom moved and the spins started along c. All the others leave it out.", "The hull is built from a list of measured and predicted phases of these elements, in the same method. Most of those were relaxed by a learned potential and then loosely by DFT, which in a few left the potential's cell as it was.", "Without spin–orbit coupling, which lowers free atoms of Tl, Pb, Bi and Po, the cohesive energy is too high.", "The states at the Fermi level are averaged over about 0.1 eV.", "Our list of phases has no other structure of this formula, so none was compared."], "caution": "Some of these results are doubtful; see the notes after them.", "structure": {"cell": {"a": 5.333, "c": 19.408}, "sites": [["Cs", "4e", 0, 0, 0.1834], ["Gd", "4c", 0, 0.5, 0], ["Bi", "4e", 0, 0, 0.3945], ["S", "2a", 0, 0, 0]], "relaxed_in": "r²SCAN+rVV10", "before_relaxation": {"source": "a guess, made by putting other elements into another crystal's structure, and relaxing or resizing it with learned potentials", "space_group": "I4/mmm", "cell": {"a": 5.371, "c": 20.09}, "sites": [["Cs", "4e", 0, 0, 0.1784], ["Gd", "4c", 0, 0.5, 0], ["Bi", "4e", 0, 0, 0.3978], ["S", "2a", 0, 0, 0]]}}, "values": {"formation_energy_eV_per_atom": -1.232, "energy_above_hull_meV_per_atom": 4, "cohesive_energy_eV_per_atom": 3.85, "band_gap_eV": 0.0, "states_at_fermi_level_per_eV_per_atom": 0.24, "unenhanced_sommerfeld_coefficient_mJ_per_K2_per_mol_of_atoms": 0.56, "density_g_per_cm3": 6.2, "volume_Å3_per_atom": 39.43, "magnetic_order": "ferromagnetic", "kind_of_order_is_decided_in_this_method": false, "net_moment_μB_per_formula_unit": 13.98, "formation_energy_with_spin_orbit_eV_per_atom": -1.226, "band_gap_with_spin_orbit_eV": 0.0, "states_at_fermi_level_with_spin_orbit_per_eV_per_atom": 0.24, "dimensions_of_bonding": 3, "is_polar": false, "nearest_neighbours_Å": {"Gd–S": 2.67, "Gd–Bi": 3.36, "Cs–S": 3.56}, "neighbours": {"Cs": "1 S at 3.56 Å and 5 Bi (4 at 4.06 and 1 at 4.10 Å)", "Gd": "2 S at 2.67 Å (180° apart), 4 Bi at 3.36 Å and 4 Gd at 3.77 Å", "Bi": "4 Gd at 3.36 Å, 5 Cs (4 at 4.06 and 1 at 4.10 Å) and 1 Bi at 4.10 Å", "S": "4 Gd at 2.67 Å and 2 Cs at 3.56 Å [SGd₄Cs₂ octahedron]"}, "lowest_mixture_of_other_formulas": [{"formula": "GdBi", "space_group": "Fm-3m", "share_of_atoms": 0.429, "formation_energy_eV_per_atom": -1.101, "structure_is_from": "the Materials Project"}, {"formula": "Cs3Bi", "space_group": "Fm-3m", "share_of_atoms": 0.286, "formation_energy_eV_per_atom": -0.538, "structure_is_from": "the Materials Project"}, {"formula": "CsGdS2", "space_group": "R-3m", "share_of_atoms": 0.286, "formation_energy_eV_per_atom": -2.136, "structure_is_from": "the Materials Project"}], "energy_above_that_mixture_meV_per_atom": 4}, "notes_on_the_results": {"notes": ["The formation energy is relative to bcc Cs, ferromagnetic hcp Gd, rhombohedral Bi and orthorhombic S₈.", "The relaxed crystal is itself among the listed phases, one built by analogy with a form of Cs₂Sc₂Bi₂S.", "The magnetic order is undecided, since the lowest states are too close to rank with confidence.", "It has no gap, as the valence and conduction bands overlap, by at least 0.41 eV.", "With spin–orbit coupling it has no gap, as the valence and conduction bands, of both spins together, overlap by at least 0.22 eV. Without it there is none, as they overlap by at least 0.41 eV. The two overlaps come from different k-points, so a change in them needn't all be the coupling's.", "r²SCAN+rVV10 can choose the wrong magnetic order in a metal."], "on_the_method": {"known_error": "On compounds with a large volume per atom in our tests, it missed measured formation enthalpies by 0.06 eV per atom and volumes by 1.7% on average. Its competing phases and elements may have used any of our builds. Put on one zero, their energies agreed within 0.13 meV per atom in nine of ten, but about one magnetic run in fifty ended in another state."}}, "run_times": {"relaxation_and_ground_state": ["The learned potential PET-OMat, first guess at the structure, which DFT may not use (7 atoms): 10 s on 4 vCPUs (AMD EPYC).", "r²SCAN+rVV10 single point, 5 runs (7 atoms, spin-polarised): from 12 s (147 k-points, light settings) to 30 s (128 k-points, light settings) on 4 vCPUs (Intel Xeon), summing to 1.7 min.", "r²SCAN+rVV10 single point, 7 runs (spin-polarised, light settings): from 7 s (14 atoms, 64 k-points) to 47 s (28 atoms, 50 k-points) on 16 vCPUs, summing to 1.9 min.", "r²SCAN+rVV10 relaxation, 3 runs (spin-polarised): from 18 s (14 atoms, 196 k-points, 2 steps) to 33 s (7 atoms, 147 k-points, 6 steps) on 16 vCPUs, summing to 72 s.", "r²SCAN+rVV10 single point with band energies, 5 runs (7 atoms, 392 k-points, spin-polarised): from 10 s (bands at 87 k-points) to 30 s (bands at 285 k-points) on 16 vCPUs, summing to 91 s.", "r²SCAN+rVV10 single point with density of states (7 atoms, 64 k-points, 512-point k-mesh for the density of states, spin-polarised): 8 s on 16 vCPUs (AMD EPYC).", "r²SCAN+rVV10+SOC single point with density of states (7 atoms, 64 k-points, 512-point k-mesh for the density of states): 34 s on 16 vCPUs (Intel Xeon).", "r²SCAN+rVV10+SOC single point with band energies (7 atoms, 64 k-points, bands at 18 k-points): 16 s on 16 vCPUs (AMD EPYC).", "Together these used 96 vCPU-minutes."]}}